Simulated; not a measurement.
{"formula": "Sr3Ir2O7", "space_group": "P2/c", "property": "relaxed structure and formation energy", "method": {"name": "r²SCAN", "program": "our DFT code", "known_error": "On oxides and halides in our tests, it missed measured formation enthalpies by 0.07 eV per atom and volumes by 1% on average. Its competing phases and elements may have used any of our builds. Put on one zero, their energies agreed within 0.13 meV per atom in nine of ten, but about one magnetic run in fifty ended in another state."}, "notes": ["A learned potential took the relaxation's first steps, and DFT finished it. No distortion of lower symmetry was looked for, except any that an order of spins or orbitals brings, so the crystal may be unstable against one.", "The values with spin–orbit coupling rest on a further run, with no atom moved and the spins started along c. All the others leave it out. In our tests on six compounds, our DFT code and VASP differed by 0.01 eV per atom on average in the coupling's effect on the formation energy.", "The hull is built from a list of measured and predicted phases of these elements, in the same method. Most of those were relaxed by a learned potential and then loosely by DFT, which in a few left the potential's cell as it was.", "In our tests the cohesive energies of 22 transition metals missed by 0.4 eV per atom on average, and a compound carries its elements' errors in proportion.", "A label such as Sr1 counts that element's sites, in the structure's order.", "The formation energy is relative to fcc Sr (ferromagnetic in r²SCAN, unlike the real metal; the moments lower that metal by about 8 meV per Sr atom), fcc Ir and O₂ molecules.", "Its gap is called direct or indirect in the zone of the magnetic cell, which is twice as large as the crystal's primitive cell and folds its bands.", "With spin–orbit coupling a gap in r²SCAN is usually too narrow, so it needn't be nearer the real one than the gap without.", "The magnetic orders were compared without spin–orbit coupling, which is strong on Ir, and can change which is lowest.", "r²SCAN can choose the wrong magnetic order, or give one to a crystal that really has none."], "caution": "Some of these results are doubtful; see the notes after them.", "values": {"formation_energy_eV_per_atom": -2.024, "energy_above_hull_meV_per_atom": 30, "cohesive_energy_eV_per_atom": 5.32, "band_gap_eV": 0.13, "gap_is_direct": false, "least_direct_gap_eV": 0.18, "density_g_per_cm3": 7.94, "volume_Å3_per_atom": 13.24, "magnetic_order": "antiferromagnetic", "kind_of_order_is_decided_in_this_method": true, "net_moment_μB_per_formula_unit": 0.0, "formation_energy_with_spin_orbit_eV_per_atom": -2.052, "band_gap_with_spin_orbit_eV": 0.0, "dimensions_of_bonding": 3, "is_polar": false, "nearest_neighbours_Å": {"Ir–O": 1.99, "Sr–O": 2.4}, "neighbours": {"Sr1": "12 O at 2.50 to 3.15 Å [distorted SrO₁₂ cuboctahedron]", "Sr2": "7 O at 2.40 to 2.80 Å [1 more O at 3.01 Å]", "Ir": "6 O at 1.99 to 2.04 Å [IrO₆ octahedron]", "O1": "2 Ir at 2.04 Å (173° apart) and 4 Sr (1 at 2.60, 2 at 2.75 and 1 at 2.91 Å)", "O2": "2 Ir at 1.99 and 2.00 Å (154° apart) and 4 Sr (2 at 2.44 to 2.50 and 2 at 3.11 to 3.12 Å)", "O3": "2 Ir at 2.00 and 2.01 Å (154° apart) and 2 Sr at 2.40 and 2.54 Å", "O4": "1 Ir at 2.03 Å and 5 Sr at 2.49 to 2.80 Å"}, "shortest_distances_of_other_pairs_Å": {"Sr–Ir": 3.3, "Sr–Sr": 3.78, "Ir–Ir": 3.88}, "lowest_mixture_of_other_formulas": [{"formula": "Sr7Ir4O15", "space_group": "P2_1", "share_of_atoms": 0.722, "formation_energy_eV_per_atom": -2.135, "structure_is_by_analogy": true}, {"formula": "SrIrO3", "space_group": "Cmcm", "share_of_atoms": 0.278, "formation_energy_eV_per_atom": -1.845, "structure_is_by_analogy": true}], "energy_above_that_mixture_meV_per_atom": 30}, "measured": ["Measured on Sr3Ir2O7 (tetragonal Ruddlesden-Popper n=2, Ccce): band gap 0.13 eV (quoted earlier experiment).", "Measured on Sr3Ir2O7 (I4/mmm): smallest direct gap 0.3 eV (single crystal, 10 K, optical conductivity from ab-plane reflectivity)."], "structure": {"cell": {"a": 10.825, "b": 5.516, "c": 5.496, "beta": 104.43}, "sites": [["Sr", "2e", 0, 0.2436, 0.25], ["Sr", "4g", 0.3744, 0.251, 0.4415], ["Ir", "4g", 0.1947, 0.2517, 0.8459], ["O", "2e", 0, 0.7717, 0.25], ["O", "4g", 0.1886, 0.4418, 0.5357], ["O", "4g", 0.1975, 0.0587, 0.1551], ["O", "4g", 0.388, 0.2555, 0.9416]], "relaxed_in": "r²SCAN", "before_relaxation": {"source": "a calculated one from the Materials Project", "space_group": "Ccce", "origin_choice": 2, "cell": {"a": 5.532, "b": 21.001, "c": 5.531}, "sites": [["Sr", "4a", 0, 0.25, 0.25], ["Sr", "8f", 0, 0.0627, 0.25], ["Ir", "8f", 0, 0.6527, 0.25], ["O", "4b", 0, 0.25, 0.75], ["O", "8f", 0, 0.5559, 0.25], ["O", "16i", 0.1899, 0.1536, 0.0601]]}}, "notes_on_the_results": {"notes": ["The crystal's relaxation began in space group Ccce with 24 atoms in the primitive cell, and didn't keep that symmetry.", "Through its 12 O, Sr1 shares faces with 4 Sr and 8 Ir, edges with 2 Sr, and corners with 8 Sr. Through its 7 O, Sr2 shares edges with 9 Sr and 4 Ir, and corners with 6 Sr and 1 Ir. Through its 6 O, Ir shares faces with 4 Sr, edges with 4 Sr, and corners with 1 Sr and 5 Ir (Ir–O–Ir 154 to 173°).", "Another structure of this formula, one from the Materials Project in space group Ccce, is level with the crystal, and has nearly the same volume.", "With spin–orbit coupling any gap is at most 0.02 eV.", "Without a U, the gap in r²SCAN of a compound with moments on an open d shell can be several times too narrow.", "Spin–orbit coupling takes its largest spin moment from 0.35 to 0.12 μB."]}, "run_times": {"relaxation_and_ground_state": ["The learned potential PET-MAD, first guess at the structure, which DFT may not use (24 atoms): 12 s on 4 vCPUs (AMD EPYC).", "Our DFT code, r²SCAN single point, 10 runs: from 17 s (24 atoms, 120 k-points, light settings) to 3.0 min (48 atoms, 160 k-points, spin-polarised) on 4 vCPUs, summing to 13 min.", "Our DFT code, r²SCAN single point, 9 runs (spin-polarised): from 11 s (24 atoms, 100 k-points, light settings) to 70 s (48 atoms, 50 k-points, light settings) on 16 vCPUs, summing to 6.1 min.", "Our DFT code, r²SCAN single point, 6 runs (48 atoms, spin-polarised, light settings): from 3 s (60 k-points) to 4 s (48 k-points) on one H100 GPU, summing to 21 s.", "Our DFT code, r²SCAN relaxation, 2 runs (spin-polarised): 43 s (24 atoms, 189 k-points, 8 steps) and 2.5 min (48 atoms, 40 k-points, 16 steps) on 16 vCPUs.", "Our DFT code, r²SCAN relaxation (48 atoms, 80 k-points, spin-polarised, 14 steps): 13 s on one H100 GPU.", "Our DFT code, r²SCAN single point, 2 runs (24 atoms, 120 k-points, spin-polarised, light settings): 3.1 to 8.2 min each on 4 vCPUs.", "Our DFT code, r²SCAN single point with band energies, 4 runs (48 atoms, spin-polarised): from 4 s (24 k-points, bands at 17 k-points) to 9 s (160 k-points, bands at 88 k-points) on one H100 GPU, summing to 25 s.", "Our DFT code, r²SCAN single point with band energies (48 atoms, 160 k-points, bands at 15 k-points, spin-polarised): 64 s on 16 vCPUs (AMD EPYC).", "Our DFT code, r²SCAN+SOC single point with band energies (48 atoms, 24 k-points, bands at 17 k-points): 40 s on one H100 GPU.", "Together these used 4.4 vCPU-hours and 98 s of an H100."]}}